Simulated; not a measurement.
{"formula": "BiMnSe2Cl", "space_group": "C2/m", "property": "orbital make-up of the electronic states", "method": {"name": "r²SCAN+rVV10, with Löwdin's projections of the states", "program": "our DFT code", "known_error": "In our tests on 61 crystals, our DFT code and VASP agreed within 0.05 eV on a centre and 1 point on a share nine times in ten, but another choice of orbitals often changes a share by 10 to 60% of itself, and typically moves a centre by 0.1 eV, or by 0.3 for an early metal's d and 0.7 for a metal's p."}, "notes": ["Our DFT code projects the states on free atoms' orbitals, made orthogonal by Löwdin's method, and our own script averages over energy, so counts and shares are approximate.", "A shell's centre is the mean energy of the middle 80% of its filled states, over all its element's atoms, and its marks are the means around their 10% and 90% points. Its count includes its share of the bonds, so a formally empty shell has one too.", "The shares of the highest filled and the lowest empty state are means over any states that are degenerate with them. Those within 0.3 eV can differ, since a flatter band nearby can outweigh that state.", "The rest of the states lies in shells that aren't named, such as most elements' outer s, or in no orbital, as between the atoms. Most metals' empty p shells aren't projected on, so their neighbours' counts and shares take in part of that weight.", "These states are calculated without spin–orbit coupling, which would split Bi 6p and Se 4p.", "The remaining notes are on the crystal's structure and ground state.", "Without spin–orbit coupling, the gap in r²SCAN+rVV10 of a compound of Pb, Bi or Po can be far wider than the real one, as it is in PbTe and Bi₂Te₃.", "With spin–orbit coupling a gap in r²SCAN+rVV10 is usually too narrow, so it needn't be nearer the real one than the gap without.", "r²SCAN+rVV10 can choose the wrong magnetic order, or give one to a crystal that really has none."], "caution": "The crystal's structure or ground state is in some doubt; see the notes after the results.", "structure": {"cell": {"a": 12.859, "b": 3.967, "c": 9.713, "beta": 92.49}, "sites": [["Bi", "4i", 0.2756, 0, 0.2943], ["Mn", "2a", 0, 0, 0], ["Mn", "2c", 0, 0, 0.5], ["Se", "4i", 0.0762, 0, 0.7532], ["Se", "4i", 0.365, 0, 0.5549], ["Cl", "4i", 0.3762, 0, 0.9312]], "relaxed_in": "r²SCAN+rVV10", "starting_structure": "a calculated one, made by putting other elements into a structure from the Materials Project or the Crystallography Open Database and relaxing it with the learned potential PET-OMat"}, "values": {"filled_shells": {"Bi 6s": {"electrons_per_atom": 1.9, "centre_eV": -10.8, "lower_mark_eV": -14.2, "upper_mark_eV": -5.1}, "Bi 6p": {"electrons_per_atom": 2.3, "centre_eV": null, "lower_mark_eV": null, "upper_mark_eV": -1.9}, "Mn 3d": {"electrons_per_atom": 5.3, "centre_eV": -3.05, "lower_mark_eV": -4.5, "upper_mark_eV": -1.2}, "Se 4p": {"electrons_per_atom": 4.7, "centre_eV": -2.96, "lower_mark_eV": -5.4, "upper_mark_eV": -1.0}, "Cl 3p": {"electrons_per_atom": 5.6, "centre_eV": -3.58, "lower_mark_eV": -5.0, "upper_mark_eV": -2.0}}, "shares_within_0.3_eV_of_the_valence_band_top_percent": {"Se 4p": 64, "Mn 3d": 27, "Bi 6p": 3, "Cl 3p": 2, "Bi 6s": 1, "the rest": 3}, "shares_within_0.3_eV_of_the_conduction_band_bottom_percent": {"Bi 6p": 55, "Se 4p": 17, "Mn 3d": 12, "Cl 3p": 3, "Bi 6s": 1, "the rest": 12}, "shares_of_the_highest_filled_state_percent": {"Se 4p": 69, "Mn 3d": 24, "Bi 6s": 2, "Bi 6p": 1, "Cl 3p": 1, "the rest": 2}, "shares_of_the_lowest_empty_state_percent": {"Bi 6p": 64, "Se 4p": 8, "Mn 3d": 3, "Cl 3p": 3, "Bi 6s": 1, "the rest": 20}}, "ground_state": {"method": "r²SCAN+rVV10", "program": "our DFT code", "energy_above_hull_meV_per_atom": 15, "magnetic_order": "antiferromagnetic"}, "notes_on_the_results": {"notes": ["Part of Bi 6p lies far down, among the s bands, which pull its lower mark down to −11.4 eV, and can pull its centre too, which comes out at −4.29 eV, so neither is given as a value.", "Energies are from the valence-band top, and states are counted down to −12 eV, or −17 for Bi 6s, Bi 6p, Se 4p and Cl 3p. A shell may have gaps between its marks, so its centre is a mean and needn't be a level. Weight in a distant band can pull a mark far out, and the centre too.", "The remaining notes are on the crystal's structure and ground state.", "The ground state's band edges weren't searched for again with spin–orbit coupling, so its gap with that may be too wide."]}, "run_times": {"this_property": ["Our DFT code, r²SCAN+rVV10 single point with density of states (20 atoms, 48 k-points, 432-point k-mesh for the density of states, spin-polarised): 5.5 min on 16 vCPUs (Intel Xeon)."]}}